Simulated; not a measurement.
{"formula": "BaP2", "space_group": "Pc", "property": "electric field gradients and quadrupole couplings", "method": {"name": "r²SCAN+rVV10", "program": "dft", "known_error": "In our tests on 74 crystals, 83 quadrupole couplings of various elements lay typically 10% from the measured ones, and within 25% four times in five, though small ones can be far off."}, "notes": ["The gradients are for atoms at rest. Vzz is the tensor's principal value of largest size. A coupling is the size of eQVzz/h, for the isotope's tabulated quadrupole moment Q (Stone, IAEA, INDC(NDS)-0833, 2021). A site's number counts its element's sites in the structure's order."], "caution": "Some of these results are doubtful; see the notes after them.", "values": {"sites": {"Ba1": {"Vzz_1e21_V_per_m2": 5.21, "asymmetry": 0.19, "Vzz_axis": "at 45° to its shortest bond (to P)", "isotope": "137Ba", "quadrupole_coupling_size_MHz": 29.7, "highest_NQR_line_MHz": 15.0}, "Ba2": {"Vzz_1e21_V_per_m2": -3.33, "asymmetry": 0.57, "Vzz_axis": "at 27° to its shortest bond (to P)", "isotope": "137Ba", "quadrupole_coupling_size_MHz": 19.0, "highest_NQR_line_MHz": 9.99}, "Ba3": {"Vzz_1e21_V_per_m2": 4.73, "asymmetry": 0.33, "Vzz_axis": "at 49° to its shortest bond (to P)", "isotope": "137Ba", "quadrupole_coupling_size_MHz": 27.0, "highest_NQR_line_MHz": 13.7}, "P1": {"Vzz_1e21_V_per_m2": -9.72, "asymmetry": 0.79}, "P2": {"Vzz_1e21_V_per_m2": -9.94, "asymmetry": 0.77}, "P3": {"Vzz_1e21_V_per_m2": -9.99, "asymmetry": 0.86}, "P4": {"Vzz_1e21_V_per_m2": -10.3, "asymmetry": 0.76}, "P5": {"Vzz_1e21_V_per_m2": -10.1, "asymmetry": 0.79}, "P6": {"Vzz_1e21_V_per_m2": -9.87, "asymmetry": 0.87}}}, "structure": {"cell": {"a": 6.425, "b": 12.165, "c": 7.712, "beta": 127.36}, "sites": [["Ba", "2a", 0, 0.0887, 0], ["Ba", "2a", 0.2734, 0.2521, 0.6042], ["Ba", "2a", 0.5463, 0.4106, 0.2132], ["P", "2a", 0.0966, 0.4581, 0.2756], ["P", "2a", 0.4494, 0.047, 0.9341], ["P", "2a", 0.5906, 0.1221, 0.4574], ["P", "2a", 0.7056, 0.1424, 0.236], ["P", "2a", 0.8416, 0.3578, -0.0189], ["P", "2a", 0.951, 0.3743, 0.7549]], "relaxed_in": "r²SCAN+rVV10", "starting_structure": "a guess, made by putting other elements into another crystal's structure, and relaxing or resizing it with learned potentials"}, "ground_state": {"method": "r²SCAN+rVV10", "program": "dft", "energy_above_hull_meV_per_atom": 0, "magnetic_order": "none"}, "notes_on_the_results": {"notes": ["Where the asymmetry is near 1, Vzz's sign and axis say little.", "The remaining notes are on the crystal's structure and ground state.", "The crystal's relaxation moved far from the starting structure.", "The crystal's structure is within 0.1 Å of space group P2_1/c.", "At its size, the gap in r²SCAN+rVV10 is typically 20 to 40% too narrow, by our tests, and can be under half the real one."]}, "run_times": {"this_property": ["r²SCAN+rVV10 single point with electric field gradients (18 atoms, 84 k-points): 21 s on 16 vCPUs (AMD EPYC)."]}}